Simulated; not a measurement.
{"formula": "BaSrS2", "space_group": "P4/mmm", "property": "refractive index and optical absorption", "method": {"name": "r²SCAN+rVV10 by independent particles, moved to HSE06's gap, without excitons, local fields, phonons or spin–orbit coupling", "program": "dft", "known_error": "In our tests on 54 crystals with direct gaps over 1.2 eV, it missed the refractive index measured below the gap by 3% on average, while Abbe numbers were about a quarter too high, and absorption near the edge was often only half the measured."}, "notes": ["The onsets share the error of HSE06's gap. In our tests on 150 semiconductors to which it gave 1 to 4 eV, HSE06 missed the measured gap by 0.3 eV on average, and was up to about 1 eV too narrow in ionic ones.", "The remaining notes are on the crystal's structure and ground state.", "The gap in r²SCAN+rVV10 is typically 20 to 30% too narrow, by our tests."], "caution": "Some of these results are doubtful; see the notes after them.", "structure": {"cell": {"a": 4.401, "c": 6.221}, "sites": [["Ba", "1a", 0, 0, 0], ["Sr", "1d", 0.5, 0.5, 0.5], ["S", "1b", 0, 0, 0.5], ["S", "1c", 0.5, 0.5, 0]], "relaxed_in": "r²SCAN+rVV10", "starting_structure": "a calculated one from the Open Quantum Materials Database"}, "values": {"refractive_index_at_long_wavelengths": 2.09, "electronic_permittivity": 4.36, "refractive_index_at_589_nm": 2.18, "birefringence_at_long_wavelengths": 0.0, "birefringence_at_589_nm": 0.001, "abbe_number": 16, "onset_of_direct_absorption_at_1_per_μm_eV": 3.33, "onset_above_band_gap_eV": 0.11, "onset_of_direct_absorption_at_10_per_μm_eV": 3.85, "direct_absorption_at_589_nm_per_μm": 0, "efficiency_of_an_ideal_solar_cell_0.5_μm_thick_by_direct_absorption_percent": 2.2}, "ground_state": {"method": "r²SCAN+rVV10", "program": "dft", "energy_above_hull_meV_per_atom": 36, "magnetic_order": "none"}, "notes_on_the_results": {"notes": ["Every transition is moved up by 0.62 eV, which makes the least direct gap 3.22 eV, as in HSE06. That is also its band gap.", "The transition across r²SCAN+rVV10's least direct gap, at Γ, is weak: its Kane energy 2|p|²/m is 0.54 eV, as a mean over polarisations (0.80 across c and 0.00 along c). That is summed over the 3 transitions within about 0.03 eV of the lowest. The first transition at that point whose mean Kane energy is 1 eV or more lies 0.40 eV higher.", "The polarisations' onsets lie close together: their spread, from where one reaches 1 per μm to where all do, is 0.04 eV.", "Up to 10 eV, the mean ε₂, smoothed by 0.1 eV, has a peak of 6.8 at 7.9 eV.", "Spin–orbit coupling, which is left out, narrows the band gap by 0.06 eV, and may move the onsets by as much.", "The remaining notes are on the crystal's structure and ground state.", "Another structure of this formula, one from Alexandria in space group R-3m, lies 23 meV per atom below the crystal."]}, "run_times": {"this_property": ["HSE06 single point with band energies (4 atoms, 72 k-points, bands at 3 k-points): 8 s on 16 vCPUs (AMD EPYC).", "r²SCAN+rVV10 single point with independent-particle optics (4 atoms, 150 k-points, 75-point k-mesh for the optics, 48 bands, k·p interpolation between the k-points): 20 s on 4 vCPUs (AMD EPYC).", "r²SCAN+rVV10 single point with independent-particle optics (4 atoms, 150 k-points, 1 k-point for the optics, 20 empty bands): 11 s on 4 vCPUs (AMD EPYC).", "Together these used 4.2 vCPU-minutes."]}}